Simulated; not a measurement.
{"material": "amorphous Al₇₉Na₂₁ oxide", "family": "silicate glasses and oxynitrides", "design": {"base": "Al", "second": "Na", "second_percent": 21, "third": null, "third_percent": 0, "fourth": null, "fourth_percent": 0, "nitrogen": 0}, "nominal_atomic_percent": {"Al": 34.5, "Na": 9.17, "O": 56.33}, "method": "The learned potential PET-MAD-S 1.6 cooled 6 melts of about 101 atoms (starting temperature 3300 to 3600 K) at 72 to 79 K/ps, with its pressure corrected to DFT's, to 45% of their starting temperature, and then to 300 K in a few ps. r²SCAN+rVV10 then relaxed each glass's atoms and volume at 0 K. Springs kept the hot anions from pairing. So fast a quench leaves more disorder than a real glass has, and the composition may really crystallise or unmix. VASP then calculated the cells in r²SCAN+rVV10 at one k-point, without spin. A cell counts as relaxed if no force is over 0.15 eV/Å. A learned potential proposes how the ions follow a strain or a field, and directions in which it slides are pinned. That can leave one cell's modulus a fifth too high. The moduli are Voigt's averages, an upper bound. Neighbours are counted within 1.32 times the cation's usual distance to its three nearest anions, and their means are over the cations. The mean bond length averages each kind of bond's median. The formation energy is from the elements' crystals and molecules, whose runs had their own cutoff and k-meshes, with no correction. The electrons' responses are plain r²SCAN's. The spectrum is of independent electrons on a finer mesh, with the empty bands raised by HSE06's shift. Tauc's line is fitted where α is 30,000 to 200,000 per cm, and no gap is given where it ends well below the cells' lowest transitions. The index is at 633 nm, from ε∞ in a finite field, with that spectrum's dispersion.", "check_against_measurements": {"summary": "Against measurements on dense films and bulk glasses of oxides and oxynitrides, this method's mean error, and its root-mean-square error in a change, were: density 1% low and 5% (45 cases); Young's modulus 18% low and 21% (29 cases); index 1% high and 3% (34 cases); dielectric constant κ 3% low and 37% (76 cases); Tauc gap 13% low and 23% (31 cases, and 1 with no value). Over amorphous materials of all sorts, they were 1% high and 2% for 50 bond lengths, and 1% high and 13% for 53 coordination numbers. No formation energy or thermal conductivity was compared.", "properties": {"density": {"bar": "met", "least_change_taken_as_resolved": "12%"}, "Young's modulus": {"bar": "missed, with an error in a change of 21% (23% among films), against a bar of 11% and 64% for predicting no change", "least_change_taken_as_resolved": "26%"}, "refractive index": {"bar": "missed, with an error in a change of 4.1% among films, against a bar of 3.5% and 19% for predicting no change", "least_change_taken_as_resolved": "7%"}, "dielectric constant κ": {"bar": "missed, with an error in a change of 37% (45% among films), against a bar of 15% and 90% for predicting no change", "least_change_taken_as_resolved": "45%"}, "Tauc gap": {"bar": "missed, with an error in a change of 23%, against a bar of 9% and 39% for predicting no change", "least_change_taken_as_resolved": "26%"}, "mean bond length": {"bar": "missed, with an error in a change of 2.7% among films, against a bar of 2% and 22% for predicting no change", "least_change_taken_as_resolved": "4%"}, "mean coordination number": {"bar": "missed, with an error in a change of 13% (15% among films), against a bar of 10% and 69% for predicting no change", "least_change_taken_as_resolved": "17%"}}}, "density_g_per_cm3": {"mean": 2.868, "standard_error": 0.032, "cells": 6}, "youngs_modulus_gpa": {"mean": 116.285, "standard_error": 2.675, "cells": 6}, "refractive_index": {"mean": 1.618, "standard_error": 0.008, "cells": 4}, "static_dielectric_constant": {"mean": 8.159, "standard_error": 0.261, "cells": 4}, "tauc_gap_ev": {"mean": 5.24, "standard_error": 0.054, "cells": 4}, "mean_coordination": {"mean": 4.625, "standard_error": 0.066, "cells": 6}, "mean_bond_length_angstrom": {"mean": 1.959, "standard_error": 0.008, "cells": 6}, "formation_energy_ev_per_atom": {"mean": -3.056, "standard_error": 0.007, "cells": 6}, "reuss_lower_bound_on_youngs_modulus_gpa": 108.401, "neighbours": {"Al": {"O": {"number": 4.306, "median_distance_angstrom": 1.789}}, "Na": {"O": {"number": 5.836, "median_distance_angstrom": 2.435}}, "O": {"Al": {"number": 2.639, "median_distance_angstrom": 1.789}, "Na": {"number": 0.941, "median_distance_angstrom": 2.435}}}, "spectrum": {"note": "Near and below the gap it includes the defect states that so fast a quench leaves.", "photon_energy_ev": [4.2, 4.7, 5.2, 5.7, 6.2, 6.7, 7.2, 7.7, 8.2], "epsilon_2": [0.0, 0.001, 0.016, 0.041, 0.163, 0.32, 0.538, 0.725, 0.912]}, "notes_on_the_results": {"remarks": ["HSE06's highest filled and lowest empty levels at Γ, which may be a defect's, lie 4.96, 5.24, 4.79, 5.14 eV apart in the cells. It puts the six levels on each side of the gap 1.11 eV further apart, on average, than r²SCAN does.", "Tauc's line is fitted to the cells' mean r²SCAN spectrum of independent electrons, raised by that much, where α is 30,000 to 200,000 cm⁻¹. α first reaches 10,000 cm⁻¹ at 5.80 eV and 100,000 cm⁻¹ at 7.15 eV.", "The cells' own indices are 1.616, 1.640, 1.610, 1.604, and those cells' mean density is 2.876 g/cm³."]}, "run_times": ["melt and quench on the learned potential PET-MAD-S 1.6 (with VASP's single points, to correct its pressure), 6 runs (100 to 101 atoms): 4,866 to 6,395 s each on 4 vCPUs (AMD EPYC, Intel Xeon).", "r²SCAN+rVV10 relaxation in VASP, 6 runs (100 to 101 atoms): 320 to 614 s each on 16 vCPUs (AMD EPYC, Intel Xeon).", "r²SCAN response to a field in VASP, 4 runs (100 to 101 atoms): 1,049 to 1,581 s each on 16 vCPUs (AMD EPYC).", "r²SCAN+rVV10 force constants in VASP, 4 runs (100 to 101 atoms): 866 to 1,132 s each on 16 vCPUs (AMD EPYC).", "r²SCAN+rVV10 elastic constants in VASP, 6 runs (100 to 101 atoms): 1,191 to 2,320 s each on 16 vCPUs (AMD EPYC, Intel Xeon).", "HSE06 levels in VASP, 4 runs (100 to 101 atoms): 139 to 165 s each on 16 vCPUs (AMD EPYC).", "r²SCAN optical spectrum in VASP, 4 runs (100 to 101 atoms): 482 to 588 s each on 16 vCPUs (AMD EPYC)."]}